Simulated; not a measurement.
{"formula": "RbOCN", "space_group": "Ima2", "property": "refractive index and optical absorption", "method": {"name": "r²SCAN by independent particles, moved to HSE06's gap, without excitons, local fields, phonons or spin–orbit coupling", "program": "dft", "known_error": "In our tests on 54 crystals with direct gaps over 1.2 eV, it missed the refractive index measured below the gap by 3% on average, while Abbe numbers were about a quarter too high, and absorption near the edge was often only half the measured."}, "notes": ["Local fields, which are strong in a molecule or a molecular ion, would lower the index most along its bonds, and can halve the birefringence, though they hardly changed a carbonate's.", "The onsets share the error of HSE06's gap. In our tests on 19 crystals other than halides to which it gave over 6 eV, HSE06 missed the measured gap, mostly an edge of absorption, by 0.65 eV on average, and was usually too narrow.", "The remaining notes are on the crystal's structure and ground state.", "The gap in r²SCAN is typically 20 to 30% too narrow, by our tests."], "caution": "The crystal's structure or ground state is in some doubt; see the notes after the results.", "values": {"refractive_index_at_long_wavelengths": 1.58, "electronic_permittivity": 2.49, "refractive_index_at_589_nm": 1.59, "refractive_index_at_589_nm_by_polarisation": {"along a": 1.47, "along b": 1.65, "along c": 1.66}, "birefringence_at_long_wavelengths": 0.175, "birefringence_at_589_nm": 0.185, "abbe_number": 55, "onset_of_direct_absorption_at_1_per_μm_eV": 6.88, "onset_above_band_gap_eV": 0.73, "onset_of_direct_absorption_at_10_per_μm_eV": 7.87, "direct_absorption_at_589_nm_per_μm": 0, "efficiency_of_an_ideal_solar_cell_0.5_μm_thick_by_direct_absorption_percent": 0.0}, "structure": {"cell": {"a": 7.391, "b": 6.242, "c": 6.299}, "sites": [["Rb", "4a", 0, 0, 0], ["C", "4b", 0.25, 0.0009, 0.4974], ["O", "4b", 0.25, 0.6363, 0.1351], ["N", "4b", 0.25, 0.1337, 0.3623]], "relaxed_in": "r²SCAN", "starting_structure": "a calculated one from the Materials Project"}, "ground_state": {"method": "r²SCAN", "program": "dft", "energy_above_hull_meV_per_atom": 29, "magnetic_order": "none"}, "notes_on_the_results": {"notes": ["Every transition is moved up by 0.94 eV, which makes the least direct gap 6.24 eV, as in HSE06. The band gap in HSE06 is 6.16 eV, and without phonons nothing is absorbed between the two.", "The transition across r²SCAN's least direct gap, at Γ, is weak: its Kane energy 2|p|²/m is 0.04 eV, as a mean over polarisations (0.00 along a, 0.00 along b and 0.13 along c). The first transition at that point whose mean Kane energy is 1 eV or more lies 2.75 eV higher.", "Direct absorption that is under 1 per μm, but can still matter in a thick piece, begins at the least direct gap of 6.24 eV.", "Some polarisation reaches 1 per μm at 6.47 eV, and at 7.62 eV all of them do, a spread of 1.15 eV. By axis, it is first reached at 6.47 eV along a, 7.42 eV along b and 7.62 eV along c.", "Up to 13 eV, the mean ε₂, smoothed by 0.1 eV, has peaks of 6.7 at 9.1 eV and 2.3 at 11.7 eV.", "The remaining notes are on the crystal's structure and ground state.", "The crystal lies 29 meV per atom above another structure of this formula, one from our own calculations in space group R-3c."]}, "run_times": {"this_property": ["HSE06 single point with band energies (8 atoms, 45 k-points, bands at 5 k-points): 14 s on 16 vCPUs (AMD EPYC).", "r²SCAN single point with independent-particle optics (8 atoms, 5×5×5 k-mesh, 54 bands, k·p interpolation between the k-points): 15 s on 4 vCPUs (AMD EPYC).", "r²SCAN single point with independent-particle optics (8 atoms, 5×5×5 k-mesh, 1 k-point for the optics, 18 empty bands): 6 s on 4 vCPUs (AMD EPYC).", "Together these used 5.1 vCPU-minutes."]}}